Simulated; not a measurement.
{"formula": "AuCr2HS4", "space_group": "P-6m2", "property": "electric field gradients and quadrupole couplings", "method": {"name": "r²SCAN", "program": "dft", "known_error": "These runs use the DFT code's usual PAW data, as the ground state did."}, "notes": ["The gradients are for atoms at rest. Vzz is the tensor's principal value of largest size. A coupling is the size of eQVzz/h, for the isotope's tabulated quadrupole moment Q (Stone, IAEA, INDC(NDS)-0833, 2021). A site's number counts its element's sites in the structure's order.", "Spin–orbit coupling is left out, which can move the gradients at and beside Au. In our tests it moved some heavy elements' by next to nothing, and Bi's in Bi₂Se₃ by over half.", "The gradients are those of the magnetic state, whose order, uneven filling of the orbitals or slight distortion can give a site a gradient or an asymmetry that the structure's symmetry forbids. Where it makes a site's atoms differ, the largest is given. An NQR line leaves out the hyperfine field of that order, which would split it.", "Our tests had no ²H.", "The remaining notes are on the crystal's structure and ground state.", "With spin–orbit coupling a gap in r²SCAN is usually too narrow, so it needn't be nearer the real one than the gap without.", "r²SCAN can choose the wrong magnetic order, or give one to a crystal that really has none."], "caution": "The crystal's structure or ground state is in some doubt; see the notes after the results.", "values": {"sites": {"Au": {"Vzz_1e21_V_per_m2": -47.4, "asymmetry": 0.0, "Vzz_axis": "along c (towards a neighbouring S)", "isotope": "197Au", "quadrupole_coupling_size_MHz": 628, "highest_NQR_line_MHz": 314}, "Cr": {"Vzz_1e21_V_per_m2": 1.32, "asymmetry": 0.0, "isotope": "53Cr", "quadrupole_coupling_size_MHz": 4.79, "highest_NQR_line_MHz": 2.39}, "H": {"Vzz_1e21_V_per_m2": 0.4, "asymmetry": 0.0, "isotope": "2H", "quadrupole_coupling_size_MHz": 0.027, "highest_NQR_line_MHz": 0.021}, "S1": {"Vzz_1e21_V_per_m2": 5.62, "asymmetry": 0.0, "isotope": "33S", "quadrupole_coupling_size_MHz": 9.44, "highest_NQR_line_MHz": 4.72}, "S2": {"Vzz_1e21_V_per_m2": 4.6, "asymmetry": 0.0, "isotope": "33S", "quadrupole_coupling_size_MHz": 7.72, "highest_NQR_line_MHz": 3.86}}}, "structure": {"cell": {"a": 3.551, "c": 12.873}, "sites": [["Au", "1a", 0, 0, 0], ["Cr", "2h", "1/3", "2/3", 0.2759], ["H", "1f", "2/3", "1/3", 0.5], ["S", "2g", 0, 0, 0.1785], ["S", "2i", "2/3", "1/3", 0.3735]], "relaxed_in": "r²SCAN", "starting_structure": "a calculated one from the Open Quantum Materials Database"}, "ground_state": {"method": "r²SCAN", "program": "dft", "energy_above_hull_meV_per_atom": 26, "magnetic_order": "antiferromagnetic"}, "notes_on_the_results": {"notes": ["By Löwdin's projections in the DFT code, Au's d orbitals hold 9.68 electrons, and dxy + dx²−y² − (dxz + dyz)/2 − dz² is +0.25, with z along the axis of Vzz. These counts move charge from anions to cations, so they compare only between sites with like neighbours, and to about 0.03 electron. A positive imbalance makes Vzz more positive, but uneven p orbitals, which aren't counted, often outweigh it.", "The gradient at Au is less sure than the known error says. Those of linear gold(I) were 11 to 38% too small, and those of square-planar gold(III) up to 1.9 mm/s off, most of all where the measured one is near zero.", "The remaining notes are on the crystal's structure and ground state.", "Without a U, the gap in r²SCAN of a compound with moments on an open d shell can be several times too narrow."]}, "run_times": {"this_property": ["r²SCAN single point with electric field gradients (8 atoms, 363 k-points, spin-polarised): 30 s on 4 vCPUs (Intel Xeon).", "r²SCAN single point (8 atoms, 363 k-points, spin-polarised): 19 s on 4 vCPUs (AMD EPYC).", "Together these used 3.3 vCPU-minutes."]}}